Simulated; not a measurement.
{"formula": "MgCu8", "space_group": "I4/mmm", "property": "electric field gradients and quadrupole couplings", "method": {"name": "r²SCAN", "program": "dft", "known_error": "In our tests on 74 crystals, 83 quadrupole couplings of various elements lay typically 10% from the measured ones, and within 25% four times in five, though small ones can be far off."}, "notes": ["The gradients are for atoms at rest. Vzz is the tensor's principal value of largest size. A coupling is the size of eQVzz/h, for the isotope's tabulated quadrupole moment Q (Stone, IAEA, INDC(NDS)-0833, 2021). A site's number counts its element's sites in the structure's order."], "caution": "Some of these results are doubtful; see the notes after them.", "values": {"sites": {"Mg": {"Vzz_1e21_V_per_m2": -0.24, "asymmetry": 0.0, "isotope": "25Mg", "quadrupole_coupling_size_MHz": 1.15, "highest_NQR_line_MHz": 0.345}, "Cu1": {"Vzz_1e21_V_per_m2": -0.93, "asymmetry": 0.03, "Vzz_axis": "at right angles to c", "isotope": "63Cu", "quadrupole_coupling_size_MHz": 4.96, "highest_NQR_line_MHz": 2.48}, "Cu2": {"Vzz_1e21_V_per_m2": 1.44, "asymmetry": 0.16, "Vzz_axis": "at right angles to c (along its bonds to Cu and Mg)", "isotope": "63Cu", "quadrupole_coupling_size_MHz": 7.67, "highest_NQR_line_MHz": 3.85}}}, "structure": {"cell": {"a": 7.71, "c": 3.656}, "sites": [["Mg", "2a", 0, 0, 0], ["Cu", "8h", 0.3279, 0.3279, 0], ["Cu", "8i", 0.3381, 0, 0]], "relaxed_in": "r²SCAN", "starting_structure": "a calculated one from the Alexandria database"}, "ground_state": {"method": "r²SCAN", "program": "dft", "energy_above_hull_meV_per_atom": 34, "magnetic_order": "none"}, "notes_on_the_results": {"notes": ["By Löwdin's projections, Cu1's d orbitals hold 9.82 electrons, and dxy + dx²−y² − (dxz + dyz)/2 − dz² is +0.01, with z along the axis of Vzz; Cu2's d orbitals hold 9.81 electrons, and dxy + dx²−y² − (dxz + dyz)/2 − dz² is −0.01, with z along the axis of Vzz. These counts move charge from anions to cations, so they compare only between sites with like neighbours, and to about 0.03 electron. A positive imbalance makes Vzz more positive, but uneven p orbitals, which aren't counted, often outweigh it.", "At Mg, a coarser mesh of k-points may change the gradient by up to a quarter, or by 0.04 × 10²¹ V/m² where it is small."]}, "run_times": {"this_property": ["r²SCAN single point with electric field gradients, 2 runs (9 atoms): 9 s (2,187 k-points) and 20 s (3,993 k-points) on 16 vCPUs (AMD EPYC).", "r²SCAN single point (9 atoms, 1,029 k-points): 16 s on 4 vCPUs (AMD EPYC).", "Together these used 8.8 vCPU-minutes."]}}